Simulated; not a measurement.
{"title": "Bi dissolved in WC", "series": ["Bi in conducting carbides, on a metal's site", "Bi in conducting carbides, on a non-metal's site", "Guests in WC, on the C site", "Guests in WC, on the W site"], "method": "Plane-wave PAW DFT in our DFT code, in a neutral periodic cell of the ideal crystal, of fixed size, at 0 K, with no zero-point energy or spin–orbit coupling. The learned potential PET-OMat-S 1.0 proposed starting structures, and gives none of the values. r²SCAN relaxed them with quicker settings: a 2×2×2 k-mesh, a smearing of 0.2 eV, coarser grids, larger cores for a host's late metals, and plane waves that fade out around 390 eV. r²SCAN's energies are single points at those structures, on a 6×6×6 mesh (interpolated from a coarser one) with that cutoff at 390 eV and a search for lower electronic and magnetic states, and are extrapolated from a smearing of 0.1 eV to none. PBEsol, RPBE and optB86b-vdW gave single points on the coarse mesh, with spin only where r²SCAN has moments and with those structures stretched to each one's own lattice, and take r²SCAN's correction for the mesh.", "definitions": "A solution energy is that of putting one guest atom in the crystal, and is positive where that costs energy. The guest comes from rhombohedral Bi. A removed host atom goes to a reservoir at either of two limits. Each is where the host meets that pure element (body-centred cubic W; diamond) or, if that comes first, where the other element's vacancies cost nothing. Each method has its own limits, which are named as in r²SCAN. These are outer bounds, which ignore antisites, the host's other compounds and any that the guest would form. A relaxation volume is by how much the defect would swell the crystal at a fixed shape (which the bulk modulus also assumes), from the cell's pressure. The strain energy is roughly what that swelling would take off the solution energy, and hasn't been taken off. A route's highest saddle includes the making of any vacancy, and so is its activation energy in equilibrium, along its easiest direction. Routes and sites that aren't listed aren't compared, and may be lower.", "known_errors": "These solution energies haven't been checked against measurements. In compounds, activation energies were on average 51% off the measured ones, and 9 of 10 were too high. That misses our mark for the values. In tests, a final mesh 1.6 times as dense moved 9 solution energies by 0.03 eV on average (0.9% of their size, and 0.06 eV at most). Cells of twice the size moved 15 solution energies by 0.05 eV on average (1.4% of their size, and 0.19 eV at most). VASP in our DFT code's place moved 9 solution energies by 0.01 eV on average (0.3% of their size, and 0.03 eV at most).", "host": {"name": "WC", "structure": "WC type", "space_group": "P-6m2 (187)", "r²SCAN lattice constants, Å": [2.913, 2.913, 2.836], "r²SCAN bulk modulus, GPa": 404, "supercell": "128 sites, at least 11.34 Å from their images", "formation energy, eV per atom": {"r²SCAN": -0.23, "PBEsol": -0.25, "RPBE": -0.2, "optB86b-vdW": -0.25}, "r²SCAN mean Bader charges, e": {"W": 1.49, "C": -1.49}, "r²SCAN chemical potentials, in eV from the pure elements'": {"W-rich": {"W": 0.0, "C": -0.46}, "C-rich": {"W": -0.46, "C": 0.0}}}, "sites": {"on the W site": {"solution energy, eV": {"against pure W": {"r²SCAN": 8.47, "PBEsol": 8.17, "RPBE": 8.15, "optB86b-vdW": 8.2}, "W-rich": {"r²SCAN": 8.47, "PBEsol": 8.17, "RPBE": 8.15, "optB86b-vdW": 8.2}, "C-rich": {"r²SCAN": 8.0, "PBEsol": 7.68, "RPBE": 7.75, "optB86b-vdW": 7.71}}, "agreement": "r²SCAN, PBEsol, RPBE and optB86b-vdW put its value against pure W from 8.15 to 8.47 eV, a spread of 4% of r²SCAN's value.", "in r²SCAN": {"guest's nearest atoms' distances, Å": {"C": [2.38, 2.38, 2.38, 2.38, 2.38, 2.38], "W": [2.87, 2.87, 2.95, 2.95, 2.95, 2.95, 2.95, 2.95]}, "guest's Bader charge, e": 1.1, "guest's Bader volume, Å³": 14.6, "guest's moment, μB": 0.0, "relaxation volume, Å³": 8.6, "those distances in the perfect crystal, Å": {"C": [2.2, 2.2, 2.2, 2.2, 2.2, 2.2], "W": [2.84, 2.84]}, "guest's distance from the site, Å": 0.0, "largest move of a host atom, Å": 0.18, "strain energy of the fixed cell, eV": 0.07, "atoms around the guest (x y z from it, Å)": "C 0.00 1.81 -1.54; C 0.00 1.81 1.54; C -1.57 -0.91 1.54; C -1.57 -0.91 -1.54; C 1.57 -0.91 1.54; C 1.57 -0.91 -1.54; W 0.00 0.00 -2.87; W 0.00 0.00 2.87; W -1.47 2.55 0.00; W -2.95 0.00 0.00; W 1.47 2.55 0.00; W -1.48 -2.55 0.00; W 2.95 0.00 0.00; W 1.48 -2.55 0.00"}}, "on the C site": {"solution energy, eV": {"against pure C": {"r²SCAN": 11.84, "PBEsol": 11.45, "RPBE": 11.49, "optB86b-vdW": 11.44}, "W-rich": {"r²SCAN": 11.38, "PBEsol": 10.96, "RPBE": 11.08, "optB86b-vdW": 10.95}, "C-rich": {"r²SCAN": 11.84, "PBEsol": 11.45, "RPBE": 11.49, "optB86b-vdW": 11.44}}, "agreement": "r²SCAN, PBEsol, RPBE and optB86b-vdW put its value against pure C from 11.44 to 11.84 eV, a spread of 3% of r²SCAN's value.", "in r²SCAN": {"guest's nearest atoms' distances, Å": {"W": [2.45, 2.45, 2.45, 2.45, 2.45, 2.45], "C": [2.87, 2.87, 2.95, 2.95, 2.95, 2.95, 2.96, 2.96]}, "guest's Bader charge, e": -0.2, "guest's Bader volume, Å³": 15.8, "guest's moment, μB": 0.0, "relaxation volume, Å³": 21.7, "those distances in the perfect crystal, Å": {"W": [2.2, 2.2, 2.2, 2.2, 2.2, 2.2], "C": [2.84, 2.84]}, "guest's distance from the site, Å": 0.0, "largest move of a host atom, Å": 0.25, "strain energy of the fixed cell, eV": 0.44, "atoms around the guest (x y z from it, Å)": "W 1.63 0.95 1.56; W 1.63 0.95 -1.56; W 0.00 -1.89 1.56; W 0.00 -1.89 -1.56; W -1.64 0.94 1.56; W -1.64 0.94 -1.56; C 0.00 0.00 -2.87; C 0.00 0.00 2.87; C 1.45 -2.57 0.00; C 2.95 0.02 0.00; C 1.49 2.55 0.00; C -1.46 -2.57 0.00; C -1.50 2.55 0.00; C -2.96 0.02 0.00"}}}, "compared": {"W-rich": {"lowest of these sites": {"r²SCAN": "W site", "PBEsol": "W site", "RPBE": "W site", "optB86b-vdW": "W site"}, "each route's highest saddle over the guest on its lowest site, eV": {"by W vacancies": {"r²SCAN": 9.75, "PBEsol": 10.04, "RPBE": 9.18, "optB86b-vdW": 9.73}, "by C vacancies": {"r²SCAN": 9.07, "PBEsol": 8.75, "RPBE": 8.59, "optB86b-vdW": 8.63}}, "lowest of these routes": {"r²SCAN": "by C vacancies", "PBEsol": "by C vacancies", "RPBE": "by C vacancies", "optB86b-vdW": "by C vacancies"}}, "C-rich": {"lowest of these sites": {"r²SCAN": "W site", "PBEsol": "W site", "RPBE": "W site", "optB86b-vdW": "W site"}, "each route's highest saddle over the guest on its lowest site, eV": {"by W vacancies": {"r²SCAN": 9.29, "PBEsol": 9.55, "RPBE": 8.78, "optB86b-vdW": 9.23}, "by C vacancies": {"r²SCAN": 10.46, "PBEsol": 10.22, "RPBE": 9.81, "optB86b-vdW": 10.1}}, "lowest of these routes": {"r²SCAN": "by W vacancies", "PBEsol": "by W vacancies", "RPBE": "by W vacancies", "optB86b-vdW": "by W vacancies"}}}, "run_times": ["r²SCAN relaxation of the perfect supercell, in our DFT code (128 atoms): 47 s on 16 vCPUs (AMD EPYC).", "r²SCAN single points at the full cutoff, on the fine mesh with a search for lower electronic states, and on the coarse mesh, in our DFT code (128 atoms): 577 s on 16 vCPUs (AMD EPYC).", "single points in PBEsol, RPBE, optB86b-vdW, in our DFT code (128 atoms): 96 s on 8 vCPUs (AMD EPYC).", "relaxations of a reference crystal or molecule in each functional, in our DFT code, 8 runs (1 to 8 atoms): 4 to 50 s each on 8 vCPUs (AMD EPYC, Intel Xeon 6975P-C).", "a search for single sites' forms with the learned potential PET-OMat-S 1.0, which only proposes structures, 2 runs (128 atoms): 60 to 67 s each on 4 vCPUs (AMD EPYC).", "r²SCAN relaxations of one site, in our DFT code, 2 runs (128 atoms): 72 to 106 s each on 8 vCPUs (AMD EPYC 9755, Intel Xeon 6975P-C).", "r²SCAN single points at the full cutoff, on the fine mesh with a search for lower electronic states, and on the coarse mesh, in our DFT code, 2 runs (128 atoms): 25 to 26 s each on one H100.", "single points in PBEsol, RPBE, optB86b-vdW, in our DFT code, 2 runs (128 atoms): 9 to 15 s each on one H100."]}